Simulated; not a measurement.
{"formula": "C14H19NO5", "space_group": "P-1", "property": "Bader charges", "method": {"name": "r²SCAN+rVV10, with Bader's analysis of an all-electron density by linearised augmented plane waves (LAPW), on the structure that was relaxed by PAW", "program": "dft", "known_error": "We give no figure for the error by LAPW, which is used since the crystal has a C–C bond under 1.3 Å. How the electrons of a short C–C bond, triple or double, are divided between its two carbons is sensitive to the method and the basis, so those carbons' own charges are less sure than an element's mean."}, "notes": ["Sites are numbered by element in the order of the structure's list, and are given only where an element's atoms differ by 0.05 e or more.", "A Bader charge is not an oxidation state: in a salt it's usually smaller, and in an alloy it also counts how the atoms share the space.", "Our own script averages the atoms' charges, and gives any maximum of the density on a bond between two like atoms of a non-metal or metalloid to those atoms.", "The remaining notes are on the crystal's structure and ground state.", "In a crystal of molecules, the gap in r²SCAN+rVV10 was typically 35 to 45% narrower than by G₀W₀ in our tests."], "values": {"mean_charges_e": {"C": 0.42, "H": 0.06, "O": -1.18, "N": -1.17}, "charges_of_unlike_sites_e": {"C1": 2.15, "C2": 0.5, "C3": 0.56, "C4": 0.05, "C5": 0.03, "C6": 0.42, "C7": 0.39, "C8": 1.5, "C9": -0.01, "C10": -0.35, "C11": 0.02, "C12": 0.1, "C13": 0.01, "C14": 0.55, "H1": 0.04, "H2": 0.04, "H3": 0.03, "H4": 0.01, "H5": 0.01, "H6": 0.01, "H7": 0.01, "H8": 0.63, "H9": -0.01, "H10": 0.01, "H11": 0.06, "H12": 0.07, "H13": 0.02, "H14": 0.01, "H15": 0.03, "H16": 0.04, "H17": 0.02, "H18": 0.07, "H19": 0.03, "O1": -1.13, "O2": -1.26, "O3": -1.12, "O4": -1.17, "O5": -1.22}, "mean_basin_volumes_Å3": {"C": 8.3, "H": 6.3, "O": 15.8, "N": 11.4}}, "structure": {"cell": {"a": 8.851, "b": 9.296, "c": 9.58, "alpha": 101.27, "beta": 115.57, "gamma": 95.64}, "sites": [["C", "2i", 0.0206, 0.3147, 0.2514], ["C", "2i", 0.0809, 0.9092, 0.1575], ["C", "2i", 0.1178, 0.7521, 0.1412], ["C", "2i", 0.1852, 0.1836, 0.6078], ["C", "2i", 0.194, 0.4533, 0.6133], ["C", "2i", 0.2044, 0.3029, 0.5258], ["C", "2i", 0.2166, 0.7236, 0.042], ["C", "2i", 0.2643, 0.879, 0.9227], ["C", "2i", 0.2662, 0.5798, 0.0387], ["C", "2i", 0.3125, 0.4635, 0.0541], ["C", "2i", 0.3667, 0.3095, 0.5078], ["C", "2i", 0.358, 0.3212, 0.0753], ["C", "2i", 0.3646, 0.86, 0.0914], ["C", "2i", 0.3772, 0.9877, 0.2229], ["H", "2i", -0.0047, 0.6715, 0.0784], ["H", "2i", 0.0322, 0.0886, 0.9507], ["H", "2i", 0.0529, 0.9363, 0.2591], ["H", "2i", 0.0619, 0.173, 0.6091], ["H", "2i", 0.074, 0.445, 0.6205], ["H", "2i", 0.2069, 0.5416, 0.5567], ["H", "2i", 0.1948, 0.0747, 0.5482], ["H", "2i", 0.1964, 0.6265, 0.2873], ["H", "2i", 0.2864, 0.2161, 0.7313], ["H", "2i", 0.2979, 0.4827, 0.7357], ["H", "2i", 0.2862, 0.2309, 0.9649], ["H", "2i", 0.328, 0.2907, 0.1665], ["H", "2i", 0.3655, 0.2018, 0.4373], ["H", "2i", 0.3826, 0.3966, 0.4512], ["H", "2i", 0.4258, 0.9569, 0.337], ["H", "2i", 0.4643, 0.087, 0.2364], ["H", "2i", 0.4759, 0.334, 0.6271], ["H", "2i", 0.4882, 0.832, 0.1151], ["H", "2i", 0.4941, 0.3254, 0.1131], ["O", "2i", 0.0492, 0.2471, 0.3661], ["O", "2i", 0.1083, 0.4248, 0.2528], ["O", "2i", 0.2144, 0.0262, 0.1796], ["O", "2i", 0.2159, 0.7331, 0.296], ["O", "2i", 0.2832, 0.9629, 0.8481], ["N", "2i", 0.1332, 0.7578, 0.8832]], "relaxed_in": "r²SCAN+rVV10", "starting_structure": "a measured one from the Crystallography Open Database"}, "ground_state": {"method": "r²SCAN+rVV10", "program": "dft", "energy_above_hull_meV_per_atom": 237, "magnetic_order": "none"}, "notes_on_the_results": {"notes": ["The DFT code warned that the density is so flat near the carbons of a short C–C bond that a maximum could easily appear or vanish there, and that even a small error or strain could then change such an atom's charge by over 1 e.", "The basins leave out 4% of the cell, where the density is under 0.001 electrons per bohr³.", "The remaining notes are on the crystal's structure and ground state.", "Its volume ends 5% smaller than in the measured structure from which it began. The calculation leaves out thermal and zero-point expansion."]}, "run_times": {"this_property": ["r²SCAN+rVV10 all-electron LAPW single point with Bader charges (78 atoms, 64 k-points): 6.8 min on 16 vCPUs (Intel Xeon)."]}}